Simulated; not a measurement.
{"material": "amorphous Sn₆₁Ga₃₂Zn₇ oxide", "nominal_atomic_percent": {"Ga": 11.55, "O": 63.9, "Sn": 22.02, "Zn": 2.53}, "how_its_cells_were_made": "The learned potential PET-MAD-S 1.6 cooled 6 melts of about 101 atoms (starting temperature 3300 to 3800 K) at 72 to 84 K/ps, with its pressure corrected to DFT's, to 45% of their starting temperature, and then to 300 K in a few ps. VASP, in r²SCAN+rVV10 without spin, then relaxed each glass's atoms and volume at 0 K. Springs kept the hot anions from pairing. So fast a quench leaves more disorder than a real glass has, and the composition may really crystallise or unmix.", "cell": "Number 3 of 6. One cell's values scatter about the glass's.", "atoms_in_the_cell": {"Ga": 12, "O": 66, "Sn": 23, "Zn": 2}, "structure": {"method": "A learned potential's quench, last relaxed in r²SCAN+rVV10 by our DFT code.", "cubic_cell_side_angstrom": 10.851, "positions_angstrom": {"Ga": [[7.35, 9.67, 5.96], [5.53, 5.56, 1.39], [1.39, 6.98, 5.8], [4.93, 4.97, 4.11], [4.15, 9.32, 5.44], [2.94, 4.55, 6.04], [1.2, 9.13, 4.07], [0.55, 9.93, 9.38], [1.38, 0.48, 1.76], [6.78, 8.21, 10.49], [3.61, 4.91, 9.36], [7.74, 5.28, 5.22]], "O": [[6.58, 4.05, 4.45], [1.85, 5.51, 9.93], [8.55, 7.65, 10.66], [0.37, 1.96, 0.89], [0.01, 0.36, 8.11], [8.01, 0.13, 1.9], [3.96, 5.01, 0.41], [7.49, 2.61, 7.55], [4.33, 6.45, 8.68], [4.2, 10.56, 1.04], [7.12, 5.51, 6.97], [9.23, 4.52, 5.94], [4.22, 8.29, 6.97], [1.66, 10.68, 10.79], [0.11, 7.61, 4.56], [7.9, 1.89, 4.06], [1.65, 2.26, 5.94], [8.22, 6.52, 4.03], [10.77, 2.23, 3.7], [6.34, 6.45, 10.81], [8.83, 2.73, 1.62], [5.43, 1.13, 8.93], [2.99, 3.99, 7.78], [5.46, 1.31, 3.14], [1.81, 9.57, 7.99], [7.8, 4.15, 9.71], [9.61, 1.51, 5.88], [8.91, 8.11, 2.36], [5.67, 10.36, 6.38], [3.4, 2.31, 10.58], [5.69, 6.39, 3.09], [6.68, 7.93, 5.6], [1.25, 5.1, 5.7], [1.67, 4.42, 1.74], [3.09, 7.95, 10.84], [9.87, 10.22, 10.54], [7.98, 10.47, 7.54], [10.45, 4.72, 3.7], [6.71, 10.07, 10.35], [10.24, 3.11, 7.82], [4.46, 5.7, 5.79], [6.11, 8.71, 1.62], [4.98, 2.21, 5.98], [4.25, 9.66, 9.22], [0.4, 8.16, 9.97], [8.47, 1.5, 9.77], [2.5, 8.29, 5.07], [7.18, 4.65, 1.52], [1.66, 6.95, 7.61], [3.46, 3.73, 4.44], [3.13, 0.09, 5.33], [2.85, 1.07, 8.17], [2.64, 1.72, 2.58], [6.56, 8.14, 8.52], [2.15, 9.75, 2.61], [4.93, 3.89, 2.43], [6.24, 2.0, 0.74], [3.25, 6.88, 2.42], [5.18, 3.72, 9.0], [9.48, 5.83, 9.04], [8.16, 9.81, 4.37], [0.36, 10.44, 5.08], [9.89, 5.36, 1.24], [10.5, 10.68, 2.33], [0.57, 7.42, 1.78], [4.95, 9.11, 3.76]], "Sn": [[10.66, 3.55, 2.09], [9.52, 0.55, 4.05], [6.92, 8.06, 3.47], [3.84, 8.73, 1.99], [8.31, 5.64, 0.05], [10.02, 6.56, 3.11], [6.07, 10.1, 8.39], [4.23, 2.42, 7.78], [1.5, 0.37, 6.68], [5.63, 6.87, 7.14], [3.28, 3.28, 1.42], [10.81, 3.31, 5.5], [9.16, 1.32, 7.83], [9.37, 1.01, 0.71], [10.05, 8.55, 0.75], [3.82, 1.7, 4.31], [6.93, 2.89, 2.56], [6.14, 0.02, 1.4], [3.4, 0.39, 10.07], [2.12, 6.34, 0.87], [6.69, 2.54, 9.71], [3.05, 8.07, 8.67], [8.7, 4.41, 7.9]], "Zn": [[6.92, 2.33, 5.65], [0.39, 6.41, 8.96]]}}, "density": {"method": "The volume that VASP's r²SCAN+rVV10 gave after the learned potential's quench.", "known_error": "It was 4% from the measured density (root mean square) in 45 oxide glasses and dense films.", "g_per_cm3": 6.18}, "thermal_conductivity": {"method": "Calculated by the harmonic theory of Allen and Feldman, in r²SCAN+rVV10 without spin, by our plane-wave PAW DFT code. That relaxed the cell's atoms again at its volume, to 0.003 eV/Å, and found its force constants by perturbation theory, at 500 eV and Γ. They were interpolated to 4×4×4 wavevectors, with the long-ranged forces of the Born charges. A mode's diffusivity sums its couplings to the others by the heat flux, and we gave that sum's delta function a Gaussian's standard deviation of 1.1 meV, which is four spacings of the lower half of the modes. The modes have Bose–Einstein statistics, and the structure is frozen at every temperature. Anharmonicity, the long free paths of sound waves, any electrons' heat and a film's interfaces are left out.", "known_error": "It usually reads low, and it failed its check on films. For about 55 bulk oxide glasses at room temperature, it gave a median 0.8 of the measured value, and 0.65 to 1.1 for eight in ten. About a quarter of those were measured as diffusivities, which we multiplied by our own heat capacities. For 19 oxide and nitride films the median was 0.8 too, but that range was 0.5 to 1.6, and it predicted the changes between one laboratory's films no better than assuming none. In–Zn and In–Ga–Zn oxides read 0.45 to 0.75, and no oxide of Hf or Zr could be checked. Other temperatures are nearly unchecked, and the cold values can be much lower still, as Si₃N₄'s was at 100 K.", "at_300_k_w_per_m_k": 0.845, "along_x_y_and_z_at_300_k_w_per_m_k": [0.819, 0.869, 0.847], "by_temperature_w_per_m_k": {"100 K": 0.443, "150 K": 0.599, "200 K": 0.71, "250 K": 0.789, "300 K": 0.845, "400 K": 0.915, "500 K": 0.953, "600 K": 0.976}}, "dielectric_response": {"method": "Perturbation theory in r²SCAN+rVV10 by our DFT code, on a shifted 2×2×2 mesh, with the ions' part from the harmonic modes at Γ. One soft mode can dominate that part in a cell.", "known_error": "These weren't themselves checked against measurements. In 356 oxide cells both constants were a median 2% above those of a method in VASP, whose static constant erred by about 25% against measured oxides. That one was 1.6 to 1.8 times too high for five of nine films with much La or Zr, and only 0.4 to 0.6 of the four highest measured constants, those of Nb₂O₅, SrTa₂O₆, LaLuO₃ and a bismuth borate.", "electronic_dielectric_constant": 4.14, "static_dielectric_constant": 13.6, "mean_born_charges_e": {"Ga": 3.02, "O": -2.06, "Sn": 4.15, "Zn": 2.17}}, "run_times": ["r²SCAN+rVV10 relaxation, perturbation theory with a field and Allen–Feldman sums in our DFT code (103 atoms): 810 s on 16 vCPUs (AMD EPYC)."]}